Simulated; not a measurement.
{"property": "charge levels of a point defect", "host": "zinc-blende ZnS", "formula": "ZnS", "space_group": "F-43m", "defect": "Na on a site of Zn", "symbol": "Na_Zn", "method": "The defects' values and the gaps are calculated by DFT, and not measured. The main ones are the hybrid HSE06's, with r²SCAN's beside them where those were obtained. The program is the DFT code (and for some runs version 0.2.0), a plane-wave PAW code, at 420 eV, with one mean-value k-point in each supercell. In every functional the cell is held at r²SCAN's lattice, and the host's sites and the distances between them are r²SCAN's. At each charge r²SCAN relaxed many starts in the small cell (sites, bonds made or broken, spins and random moves), and the best of those in the main cell. HSE06 then relaxed the best few at the charges that might be stable, with further starts where a carrier might settle on one atom. Charged cells have Kumagai and Oba's correction (Phys. Rev. B 89, 195205), by our own code, with the static permittivity. Band edges are the perfect crystal's in the same functional, a hybrid's from a coarse mesh plus r²SCAN's change to a fine one, and they aren't shifted to the measured gap. As a check of the size, r²SCAN's lowest structures were relaxed again in the large cell. There is no spin–orbit coupling, dispersion term or vibrational energy. Each run's spin is collinear and fixed. Open shells with no net spin were tried only on dangling bonds in a covalent crystal, or where some moments had turned over by themselves. Holes on separate anions were mostly tried only with parallel spins, so their net spin is undecided.", "known_error": "Against 60 measured levels of pairs, most of them in Si and none a deep one in an oxide, this method's HSE06 missed by 0.09 eV on average and by at most 0.42, so close levels or spins may be in the wrong order, and 14 of the 60 came out metastable or at or beyond a band's edge. Against 18 measured binding energies HSE06 missed by 0.21 eV on average and by at most 0.74, nearly always binding too strongly. Other functionals' values weren't checked against measurements. Levels in wide-gap oxides and nitrides are probably less sure, since they move with the share of exact exchange. The large cell moved about 95% of r²SCAN's levels and bindings by 0.09 eV or less, though it tends to move a layered host's further. Searching 61 defects again, with three times the random moves, found a lower state in HSE06 for 5 of them, by 0.2 to 0.5 eV, and at 7 of 183 stable charges.", "definitions": "Each charge has the lowest sites, shape and spin that were found for it, so a level may join states on unlike sites. Levels are thermodynamic. Stable charges, structures and unlabelled values are HSE06's. A level at or just beyond an edge is of a localised state, and may lie inside the real gap, above all where HSE06's is too narrow. Another functional's values are for the same charges, from its own valence band, and may lie outside its own gap. They're left out where no such state was obtained in it, or its lowest isn't counted. A state isn't counted if a carrier has over 30% of its weight spread on the far half of the atoms, so shallow, hydrogen-like levels are missing, and such a donor or acceptor shows as charged across the gap. Nor is one in which the host breaks down at an extreme charge, by joining its anions with more holes than the parts bring or by further atoms leaving their sites, though most that have a milder charge's shape do count, as do most pairs with v_O at +2. Such states weren't searched in full. A state's energy is its cell's less the perfect cell's, with its electrons exchanged at the valence band's top and no reservoir for its atoms. Its nearest atoms are in Å from its middle. An atom's moment is the spin in its share of the cell, which can be a neighbour's dangling bond's. A small v is a vacancy.", "notes_with_values_in_HSE06_unless_they_name_another_method": ["Some of these results are doubtful; see the notes after them."], "band_gap_eV": {"HSE06": 3.37, "r2SCAN": 2.7}, "stable_charges_in_HSE06": [-1], "charge_transition_levels": [], "states": [{"method": "HSE06", "charge": -1, "stable_for_fermi_levels_eV": [0.0, 3.37], "net_spin_μB": 0, "structure": "One Na lies on a 4-fold site of Zn, with 4 S at 2.55 Å.", "energy_eV": {"HSE06": 1834.729}, "of_which_Kumagai_Oba_correction_eV": 0.162, "nearest_atoms": ["Na 0.00 0.00 0.00", "S -1.47 -1.47 1.47", "S 1.47 1.47 1.47", "S 1.47 -1.47 -1.48", "S -1.47 1.47 -1.47"]}], "search": {"charges_tried": [-3, -2, -1, 0, 1], "r2SCAN_relaxations_in_the_small_cell": 276, "r2SCAN_relaxations_in_the_main_cell": 15, "HSE06_relaxations": 5}, "host_crystal": {"lattice": "relaxed in r²SCAN", "primitive_cell_Å": ["2.6945 -2.6945 0.0000", "-2.6945 0.0000 -2.6945", "2.6945 2.6945 0.0000"], "atoms_Å": ["Zn 0.0000 0.0000 0.0000", "S 1.3472 -1.3472 -1.3472"], "static_permittivity_in_r2SCAN_xx_yy_zz": [8.5, 8.5, 8.5], "supercells": {"small": {"atoms": 64, "nearest_image_Å": 10.8}, "main": {"atoms": 216, "nearest_image_Å": 16.2, "matrix": [[-3, 0, 3], [-3, 0, -3], [-3, -6, -3]], "k_point": [0.23, -0.23, -0.25]}, "large": {"atoms": 512, "nearest_image_Å": 21.6}}}, "notes_on_the_results": {"notes_with_values_in_HSE06_unless_they_name_another_method": ["Na_Zn(0) has a state whose carrier is too diffuse for this cell (35% of it is on the far half of the atoms), which isn't counted. As the cell gives it, it would be stable by up to 0.18 eV, so a level near that band may be missing."]}, "run_times": ["search of many r²SCAN relaxations, four at a time, in the small cell, 5 runs (64 atoms): 856 to 1,211 s each on 16 vCPUs (AMD EPYC).", "r²SCAN relaxation, in the main cell, 6 runs: 4 to 13 s each on one H100.", "r²SCAN relaxation, in the main cell, 10 runs: 85 to 143 s each on 16 vCPUs (AMD EPYC).", "HSE06 band edges, in the primitive cell (2 atoms): 10 s on 32 vCPUs (AMD EPYC).", "r²SCAN band edges, in the primitive cell, 2 runs (2 atoms): 5 to 21 s each on 32 vCPUs (AMD EPYC).", "HSE06 relaxation, in the main cell, 6 runs: 10 to 2,887 s each on one H100.", "r²SCAN relaxation, in the large cell, 2 runs: 10 to 16 s each on one H100."]}